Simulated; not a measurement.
{"formula": "BSe", "space_group": "Fmm2", "property": "spin–orbit splittings at the band edges", "method": {"name": "r²SCAN with spin–orbit coupling", "program": "dft", "known_error": "In our tests on 11 semiconductors with no atom heavier than tellurium, r²SCAN's split-off energies were typically 5% under the measured ones (in Carrier and Wei, arXiv:cond-mat/0403409), while its gaps are usually too narrow, and its spin splittings have had only one test against measurement (Sakano et al., arXiv:1205.3005)."}, "notes": ["The bands, and so the gap, were made self-consistent with spin–orbit coupling, with no atom moved.", "Coordinates of k are in the reciprocal axes of the conventional cell.", "The remaining notes are on the crystal's structure and ground state.", "The gap in r²SCAN+rVV10 is typically 20 to 30% too narrow, by our tests."], "values": {"r²SCAN_gap_without_the_coupling_eV": 2.13, "r²SCAN_gap_with_the_coupling_eV": 2.1, "valence_top_at": "zone-boundary point k = (0, 1, 0)", "conduction_bottom_at": "near k = (0, 0, 0.67)", "valence_spin_splitting_meV": 0, "valence_spin_splitting_coefficient_α_eV_Å": "under 0.05", "conduction_spin_splitting_meV": 0}, "structure": {"cell": {"a": 3.239, "b": 14.529, "c": 5.601}, "sites": [["B", "8c", 0, 0.0588, 0], ["Se", "8c", 0, 0.1233, 0.3335]], "relaxed_in": "r²SCAN+rVV10", "starting_structure": "a calculated one from the Alexandria database"}, "ground_state": {"method": "r²SCAN+rVV10", "program": "dft", "energy_above_hull_meV_per_atom": 33, "magnetic_order": "none"}, "notes_on_the_results": {"notes": ["Without the coupling, the valence edge at the zone-boundary point k = (0, 1, 0) has three levels within 625 meV. With it, the second pair of levels there lies 510 meV lower than the first, and the third 824 meV lower. The closest fit to one threefold level has a split-off energy of 395 meV. That doesn't count as a value, since levels so far apart may be unrelated, and fit by chance.", "Without the coupling, the conduction edge isn't a threefold level that lies clear of the other bands, so it gets no split-off energy.", "Spins at the valence edge: the band's two branches lie within 1 meV of each other. Near the zone-boundary point k = (0, 1, 0) they have no splitting that is linear in k, or one with a coefficient under 0.05 eV Å.", "Spins at the conduction edge: the band's two branches lie within 1 meV of each other. The edge is a valley away from the k-points at which time reversal makes them meet, so it has no linear coefficient.", "The remaining notes are on the crystal's structure and ground state.", "The crystal lies 33 meV per atom above another structure of this formula, one from our own calculations in space group C2/m."]}, "run_times": {"this_property": ["r²SCAN single point, 2 runs (4 atoms): 5 s (147 k-points) and 13 s (576 k-points) on 4 vCPUs (AMD EPYC).", "r²SCAN single point with band energies, 4 runs (4 atoms, 147 k-points): from 5 s (bands at 15 k-points) to 9 s (bands at 158 k-points) on 4 vCPUs (AMD EPYC), summing to 27 s.", "r²SCAN+SOC single point with band energies (4 atoms, 147 k-points, with a search for the band edges over many further k-points): 18 s on 4 vCPUs (AMD EPYC).", "Together these used 4.2 vCPU-minutes."]}}